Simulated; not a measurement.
{"formula": "Pb3Zr2TiO9", "space_group": "Cm", "property": "effective masses", "method": {"name": "r²SCAN without spin–orbit coupling or phonons, as the bare bands' conductivity masses, averaged over each edge's carriers at 300 K", "program": "The DFT code and BoltzTraP2 26.3.1", "known_error": "Without spin–orbit coupling, masses in compounds of Tl, Pb, Bi, Po or At can be far off, and in our tests on two lead chalcogenides were about four times the measured ones or more."}, "notes": ["A carrier's mass is the harmonic mean over directions.", "The distance to the next band is the least at one k-point, among the states within 0.1 eV of the edge.", "Spin–orbit coupling on its heavy atoms can change the masses markedly.", "Coordinates of k are in the reciprocal axes of the conventional cell.", "The remaining notes are on the crystal's structure and ground state.", "In a wide-gap oxide of Ti, V, Nb, Ta, Mo or W, the gap in r²SCAN is typically 0 to 15% below the measured edge of absorption, by our tests.", "With spin–orbit coupling a gap in r²SCAN is usually too narrow, so it needn't be nearer the real one than the gap without."], "structure": {"cell": {"a": 5.96, "b": 5.84, "c": 12.179, "beta": 90.65}, "sites": [["Pb", "2a", 0, 0, 0], ["Pb", "2a", 0.0036, 0, 0.3425], ["Pb", "2a", 0.0024, 0, 0.6864], ["Zr", "2a", 0.4472, 0, 0.1843], ["Zr", "2a", 0.4486, 0, 0.5276], ["Ti", "2a", 0.4715, 0, 0.8564], ["O", "2a", 0.3997, 0, 0.0159], ["O", "2a", 0.403, 0, 0.7053], ["O", "2a", 0.4046, 0, 0.3602], ["O", "4b", 0.1586, 0.2517, 0.8633], ["O", "4b", 0.1656, 0.2363, 0.1965], ["O", "4b", 0.1679, 0.2369, 0.5393]], "relaxed_in": "r²SCAN", "starting_structure": "a calculated one from the Materials Project"}, "values": {"electron_mass_mₑ": 2.0, "electron_masses_by_direction_mₑ": {"along c": 1.2, "along b": 2.7, "along a": 3.1}, "electron_density_of_states_mass_mₑ": 2.0, "effective_density_of_conduction_states_at_300_K_per_cm3": 7e+19, "conduction_bottom_at": "zone-boundary point k = (0, 0, 0.5)", "distance_to_the_next_conduction_band_eV": 0.2, "hole_mass_mₑ": 0.75, "hole_masses_by_direction_mₑ": {"at 6° from the normal to the ab plane": 0.42, "at 6° from a": 1.1, "along b": 1.4}, "hole_density_of_states_mass_mₑ": 0.88, "effective_density_of_valence_states_at_300_K_per_cm3": 2.1e+19, "valence_top_at": "zone-boundary point k = (0, 0, 0.5)", "distance_to_the_next_valence_band_eV": 0.68}, "ground_state": {"method": "r²SCAN", "program": "dft", "energy_above_hull_meV_per_atom": 32, "magnetic_order": "none"}, "run_times": {"this_property": ["r²SCAN single point with band energies, 5 runs (15 atoms, 50 k-points): from 11 s (bands at 78 k-points) to 30 s (bands at 290 k-points) on 16 vCPUs (AMD EPYC), summing to 1.8 min.", "r²SCAN single point with band energies (15 atoms, 50 k-points, bands at 18 k-points): 15 s on 4 vCPUs (AMD EPYC).", "BoltzTraP2, band interpolation and Boltzmann transport (15 atoms, 6 bands, 614 irreducible k-points): 28 s on 4 vCPUs (AMD EPYC).", "Together these used 32 vCPU-minutes."]}}